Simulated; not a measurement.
{"formula": "La2BeSiN", "space_group": "P2_1/m", "property": "Bader charges", "method": {"name": "r²SCAN, with Bader's analysis of the density", "program": "our DFT code", "known_error": "In our tests on over 100 crystals, our DFT code's and VASP's mean charges of an element differed by 0.01 e in the median, and by about 0.3 e at most, in perchlorates, where our DFT code's match a calculation with all the electrons."}, "notes": ["Sites are numbered by element in the order of the structure's list, and are given only where an element's atoms differ by 0.05 e or more.", "A Bader charge is not an oxidation state: in a salt it's usually smaller, and in an alloy it also counts how the atoms share the space.", "Our own script averages the atoms' charges, and gives any maximum of the density on a bond between two like atoms of a non-metal or metalloid to those atoms.", "Electrons between the atoms, as in an electride, count as an atom's unless the density has a maximum there."], "structure": {"cell": {"a": 6.503, "b": 3.93, "c": 8.4, "beta": 108.6}, "sites": [["La", "2e", 0.2089, 0.25, 0.3926], ["La", "2e", 0.2139, 0.25, 0.9603], ["Be", "2e", 0.555, 0.25, 0.758], ["Si", "2e", 0.6498, 0.25, 0.2928], ["N", "2e", 0.8181, 0.25, 0.8297]], "relaxed_in": "r²SCAN", "starting_structure": "a calculated one from the Alexandria database"}, "values": {"mean_charges_e": {"La": 1.54, "Be": 1.39, "Si": -2.38, "N": -2.1}, "charges_of_unlike_sites_e": {"La1": 1.51, "La2": 1.57}, "mean_basin_volumes_Å3": {"La": 22.9, "Be": 3.7, "Si": 35.2, "N": 17.1}}, "ground_state": {"method": "r²SCAN", "program": "our DFT code", "energy_above_hull_meV_per_atom": 0, "magnetic_order": "none"}, "run_times": {"this_property": ["Our DFT code, r²SCAN single point with Bader charges (10 atoms, 432 k-points): 8 s on 16 vCPUs (AMD EPYC)."]}}